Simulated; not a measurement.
{"subject": "Segregation of C to the coincidence interface of Rh(111) with Ta-terminated WC-type TaN(0001)", "series": ["Guests at the coincidence interface of Rh(111) with Ta-terminated WC-type TaN(0001), in which the guest changes", "C at the interfaces of Rh (fcc), in which the other material or the faces that meet changes"], "method": "Plane-wave PAW r²SCAN, at a cutoff of 510 eV, with no spin–orbit coupling, zero-point energy or entropy. The periodic cell has 187 sites and one guest for every 1.00 nm² of the interface, 10.7 Å from its images. Its size is fixed, and its second interface, whose atoms are held, is 13.3 Å away across the Rh. The learned potential PET-MAD proposed forms at the interface from 72 starts. r²SCAN relaxed 7 of those forms, mostly the likeliest to be lowest. The perfect crystal, in a cell of 108 sites, was searched likewise. The starts had the guest both on sites and in holes, and an atom that it replaces goes to the perfect crystal. A guest beside a vacancy wasn't tried, and a large one may lie lower there. Nor was it tried on the sites of the TaN or inside that, where it may lie lower. Relaxations ran to 0.015 eV/Å, looser than the program's default, on 4 k-points with a Gaussian smearing of 0.25 eV. Each energy is a single point on 25 k-points, at a smearing of 0.15 eV, with a search for lower electronic states, extrapolated to no smearing. In those the program solves a few k-points and interpolates to the rest, which isn't its default, and the search's trials take a coarser mesh. The other cells' meshes are about as dense. The other methods are such single points on r²SCAN's lowest structures, scaled to their own volume of Rh: PBEsol (480 eV, lengths × 0.9943) and RPBE (480 eV, lengths × 1.0142). Neighbours are an element's atoms up to 1.25 times as far as its nearest. A segregation energy is a form's energy less that of the guest's lowest form in the perfect crystal, so a negative one means that the interface binds it. Whether the guest would dissolve or precipitate isn't tested.", "known_errors": "In our tests on 6 cases at interfaces, twice the area moved the lowest segregation energy by 0.04 eV on average (8% of the mean size, and at most 0.11 eV), and the change in the work of separation by 0.07 eV on average (8% of the mean size, and at most 0.18 eV). Harder searches on other potentials found a form over 0.05 eV lower, in the bulk or at the interface, in none of 20 random cases, and on the faces in 4 of 20. None of those tests had a compound wire or SiO2. ", "lab_check": "Too few measurements could be compared to pass or fail our segregation energies at interfaces. Against the only one, a loosely measured enthalpy at Al's interface with Al₂O₃, r²SCAN bound the guest too weakly, by 57% of the measured size.", "clean_interface": {"method": "r²SCAN", "surface_cells_of_wire_and_partner": [16, 13], "angle_between_their_shortest_lattice_vectors_deg": 13.9, "wire_strain_percent": 0, "partner_principal_strains_percent": [1.5, 1.5], "wire_thickness_A": 13.3, "partner_thickness_A": 10.9, "wire_atoms_in_a_full_layer": 16, "wire_atoms_added_at_the_interface": 0, "wires_outer_layers": [{"atoms": 16, "spacing_from_the_partners_first_layer_A": 2.23}], "pairs_across_the_interface": {"Rh-N": {"shortest_A": 3.6}, "Rh-Ta": {"shortest_A": 2.46, "within_3.74_A": {"pairs_per_nm2": 54.0, "mean_A": 2.97}}}, "work_of_separation_J_m2": 5.8, "work_of_parting_one_layer_within_the_wire_J_m2": 3.48, "found_by": "learned potentials' searches over translations and the number of the wire's atoms, with the lowest forms relaxed in r²SCAN. The orientation and termination were chosen, and the interface was kept sharp."}, "in_the_perfect_crystal": [{"form": "interstitial", "r²SCAN": {"nearest_site_of_the_clean_cell_A": 1.9, "guest_to_neighbours_A": {"Rh": [2.0, 2.0, 2.0, 2.0, 2.0, 2.0]}, "guest_Voronoi_volume_A3": 8.0, "largest_move_of_the_host_A": 0.1, "guest_Bader_charge_e": -0.59}}, {"form": "off its site, with one Rh site left empty 1.9 Å away", "r²SCAN": {"site_without_the_guest": {"neighbours": "12 Rh at a mean 2.69 Å", "Voronoi_volume_A3": 13.7}, "guest_off_that_site_A": 1.86, "guest_to_neighbours_A": {"Rh": [1.96, 1.96, 1.96, 1.96, 2.0]}, "guest_Voronoi_volume_A3": 10.8, "largest_move_of_the_host_A": 0.08, "guest_Bader_charge_e": -0.52, "above_the_lowest_eV": 1.32}}], "at_the_interface": [{"form": "interstitial, on the plane", "such_places_per_nm2": 1.0, "r²SCAN": {"nearest_site_of_the_clean_cell_A": 1.95, "guest_to_neighbours_A": {"Rh": [2.01, 2.01, 2.01], "Ta": [2.2, 2.2, 2.2]}, "guest_Voronoi_volume_A3": 10.0, "largest_move_of_the_host_A": 0.09, "guest_Bader_charge_e": -1.23, "segregation_energy_eV": -0.78}}, {"form": "interstitial, 0.2 Å from the plane", "such_places_per_nm2": 3.0, "r²SCAN": {"nearest_site_of_the_clean_cell_A": 1.65, "guest_to_neighbours_A": {"Rh": [1.95, 1.97, 2.02], "Ta": [2.14, 2.21, 2.24]}, "guest_Voronoi_volume_A3": 9.5, "largest_move_of_the_host_A": 0.33, "guest_Bader_charge_e": -1.1, "segregation_energy_eV": -0.63}}, {"form": "interstitial, 2.3 Å from the plane", "such_places_per_nm2": 3.0, "r²SCAN": {"nearest_site_of_the_clean_cell_A": 1.81, "guest_to_neighbours_A": {"Rh": [1.95, 1.98, 1.98, 2.02, 2.08, 2.09]}, "guest_Voronoi_volume_A3": 8.2, "largest_move_of_the_host_A": 0.16, "guest_Bader_charge_e": -0.61, "segregation_energy_eV": -0.29}}, {"form": "interstitial, 2.3 Å from the plane", "such_places_per_nm2": 3.0, "r²SCAN": {"nearest_site_of_the_clean_cell_A": 1.85, "guest_to_neighbours_A": {"Rh": [1.97, 1.98, 1.99, 2.01, 2.03, 2.08]}, "guest_Voronoi_volume_A3": 8.1, "largest_move_of_the_host_A": 0.12, "guest_Bader_charge_e": -0.61, "segregation_energy_eV": -0.28}}, {"form": "interstitial, 0.2 Å from the plane", "such_places_per_nm2": 3.0, "r²SCAN": {"nearest_site_of_the_clean_cell_A": 1.72, "guest_to_neighbours_A": {"Rh": [1.92, 1.95, 2.02], "Ta": [2.13, 2.13, 2.28]}, "guest_Voronoi_volume_A3": 8.8, "largest_move_of_the_host_A": 0.21, "guest_Bader_charge_e": -1.15, "segregation_energy_eV": -0.11}}, {"form": "interstitial, 0.2 Å from the plane", "such_places_per_nm2": 3.0, "r²SCAN": {"nearest_site_of_the_clean_cell_A": 1.33, "guest_to_neighbours_A": {"Rh": [1.92, 1.97, 2.04], "Ta": [2.13, 2.15, 2.4]}, "guest_Voronoi_volume_A3": 9.5, "largest_move_of_the_host_A": 0.6, "guest_Bader_charge_e": -1.08, "segregation_energy_eV": 0.09}}], "lowest_form": {"segregation_energy_eV": {"r²SCAN": -0.78, "PBEsol": -0.71, "RPBE": -0.67}, "agreement": "The methods agree on the sign. In r²SCAN, PBEsol and RPBE the interface binds the guest. They span 0.11 eV, or 14% of the largest."}, "cohesion": {"method": "The cell is parted between its two materials by 13 Å of vacuum, with a dipole correction, and relaxed. The change in the work of separation is the guest's energy on the faces less that in its lowest form at the interface (Rice and Wang's measure), so a positive one strengthens it and a negative one embrittles it. This is ideal brittle parting, with no plasticity, and it matters only as far as the guest gathers there. r²SCAN relaxed 5 of the potential's forms on the faces. The two materials stay joined at the cell's second interface.", "lab_check": "This sort missed its lab check, of the sign of a guest's effect on adhesion. With the guest in the lowest form that counted on either face, r²SCAN (in some cases r²SCAN+rVV10) had the right sign in 12 of 13 cases where it lowers a measured adhesion, and in 6 of 11 where it raises one (3 of 11 before we found values on oxides' faces unsound, and stopped counting them). With the guest kept on the wire's face those were 9 of 13 and 9 of 11. Most of the measurements are loose, and a bare face can be far more reactive than a real one.", "doubts": ["Some of these results are doubtful; see the notes after them."], "with_the_guest_on_the_face_of_the_wire": {"form": "added, 1.0 Å beyond the outermost plane of the face of Rh", "r²SCAN": {"guest_to_neighbours_A": {"Rh": [1.88, 1.88, 1.88]}, "largest_move_of_the_host_A": 0.11, "guest_Bader_charge_e": -0.42, "change_in_work_function_eV": 0.12, "segregation_energy_eV": -0.78}, "change_in_work_of_separation_eV_per_guest": {"r²SCAN": 0.0, "PBEsol": 0.03, "RPBE": 0.02}, "at_this_coverage": {"r²SCAN": {"J_m2": 0.0, "percent_of_the_clean_work": 0.0}}, "agreement": "In r²SCAN, PBEsol and RPBE the value is within 0.05 eV of zero."}, "with_the_guest_on_the_face_of_the_other_material": {"form": "added, 1.1 Å beyond the outermost plane of the face of TaN", "r²SCAN": {"guest_to_neighbours_A": {"Ta": [2.05, 2.05, 2.05]}, "largest_move_of_the_host_A": 0.08, "guest_Bader_charge_e": -1.61, "change_in_work_function_eV": -0.06, "segregation_energy_eV": -1.69}, "change_in_work_of_separation_eV_per_guest": {"r²SCAN": -0.92, "PBEsol": -0.36, "RPBE": -0.81}, "at_this_coverage": {"r²SCAN": {"J_m2": -0.15, "percent_of_the_clean_work": -2.5}}, "agreement": "The methods agree on the sign. In r²SCAN, PBEsol and RPBE it lowers the work of separation of the interface. They span 0.56 eV, or 61% of the largest."}, "notes_on_the_results": {"doubts": ["In r²SCAN, on the faces, the cell without the guest is magnetic, which may be an artefact.", "The clean Rh parts more easily within itself, so this isn't where the joint would break, and its own atoms may also gain by staying on the other face."]}}, "structure": {"about": "The lowest form at the interface, relaxed in r²SCAN, in Å, from the guest outwards. The interface is normal to z.", "cell": [[10.749, 0.0, 0.0], [-5.375, 9.309, 0.0], [-5.375, 3.103, 24.189]], "atoms": "C 0.00 0.00 0.00; Rh -0.09 -1.57 -1.25; Rh -1.32 0.87 -1.25; Rh 1.41 0.71 -1.25; Ta -1.79 0.45 1.20; Ta 0.51 -1.78 1.20; Ta 1.28 1.33 1.20; N 1.66 -0.46 2.64; N -0.43 1.67 2.64; N -1.23 -1.21 2.64; Rh 2.61 -1.65 -1.05; Rh -2.74 -1.44 -1.05; Rh 0.13 3.09 -1.05; Ta 3.32 -0.90 1.19; Ta -0.88 3.33 1.19; Ta -2.45 -2.43 1.19; Rh 1.34 -0.83 -3.41; Rh 0.05 1.58 -3.41; Rh -1.39 -0.75 -3.41; Rh 1.18 -3.85 -0.97; Rh 2.74 2.95 -0.97; Rh -3.93 0.90 -0.98; Rh 4.11 0.70 -1.00; Rh -1.45 -3.91 -1.00; Rh -2.66 3.21 -1.00; N 2.49 2.42 2.69; N 0.85 -3.36 2.69; N -3.34 0.95 2.69; Ta 1.23 1.20 4.07; Ta 0.42 -1.67 4.07; Ta -1.66 0.47 4.07; Rh 2.72 1.53 -3.35; Rh -0.04 -3.13 -3.35; Rh -2.69 1.60 -3.35; Ta -3.77 2.59 1.23; Ta 2.53 -3.87 1.19; Ta 2.09 4.12 1.19; Ta -4.61 -0.25 1.19; Rh 4.01 -0.82 -3.30; Rh -1.30 3.88 -3.30; Rh -2.71 -3.06 -3.30; N 3.72 -2.62 2.65; N 0.40 4.54 2.65; N -4.13 -1.92 2.65; N 4.55 0.26 2.69; N -2.50 3.81 2.69; N -2.05 -4.07 2.69; Rh 2.68 -3.15 -3.32; Rh 1.38 3.90 -3.32; Rh -4.07 -0.75 -3.32; Ta 3.31 -0.95 4.07; Ta -0.83 3.34 4.07; Ta -2.48 -2.39 4.07; Rh 0.00 0.00 -5.56; Rh 5.34 -1.57 -1.02; Rh 4.06 -3.90 -1.02; N 1.65 -0.47 5.51; N -0.42 1.67 5.51; N -1.23 -1.20 5.51; Ta 2.06 4.06 4.08; Ta 2.49 -3.82 4.08; Ta -4.55 -0.24 4.08; Ta -3.72 2.62 4.09; Rh 2.69 0.00 -5.52; Rh -1.34 2.33 -5.52; Rh -1.35 -2.33 -5.52; Rh 1.34 -2.36 -5.53; Rh -2.71 0.02 -5.53; Rh 1.37 2.34 -5.53; Rh -5.38 3.10 -0.90; Ta 5.37 -3.10 1.19; Rh -5.37 1.55 -3.27; Rh -4.03 3.89 -3.27; N 2.47 2.39 5.52; N 0.84 -3.33 5.52; N -3.30 0.94 5.52; N -5.37 3.10 2.71; Ta -6.62 1.97 1.23; Rh 5.37 -3.10 -3.31; N 0.41 4.53 5.51; N 3.72 -2.62 5.51; N -4.13 -1.91 5.51; N -2.48 3.82 5.52; Ta 1.23 1.20 6.96; Ta 0.42 -1.67 6.96; Ta -1.66 0.47 6.96; Rh 4.02 -2.33 -5.49; Rh 4.05 2.34 -5.51; Rh 0.00 -4.67 -5.51; Rh -4.05 2.33 -5.51; Ta 5.37 -3.10 4.07; Ta -5.74 4.75 1.23; Rh 5.36 0.02 -5.49; Rh 2.68 -4.68 -5.49; Ta 3.31 -0.95 6.95; Ta -0.84 3.34 6.95; Ta -2.47 -2.39 6.95; Rh 6.72 -3.84 -1.02; Rh -1.36 0.77 -7.71; Rh 1.34 0.79 -7.71; Rh 0.01 -1.56 -7.71; Ta -6.62 1.91 4.09; Rh 2.69 -1.54 -7.68; Rh -0.02 3.10 -7.69; Rh -2.68 -1.57 -7.69; Ta -3.72 2.62 6.94; N -6.20 0.24 5.52; N -5.38 3.10 5.52; Ta -4.55 -0.25 6.95; Rh -6.73 3.88 -3.27; Ta -5.78 4.77 4.09; N -0.44 1.66 8.38; N 1.66 -0.45 8.38; N -1.22 -1.21 8.38; Rh -2.71 3.09 -7.70; Rh 4.03 0.80 -7.70; Rh -1.33 -3.89 -7.70; Rh 1.35 -3.89 -7.70; Rh 2.69 3.11 -7.70; Rh -4.04 0.77 -7.70; Rh 6.71 -2.32 -5.49; Rh 5.38 -4.66 -5.49; N 2.47 2.41 8.35; N 0.85 -3.35 8.35; N -3.33 0.94 8.35; Ta 5.37 -3.10 6.95; Ta -2.89 5.49 6.95; Rh 4.02 -3.88 -7.65; Rh 5.38 -1.54 -7.65; N -2.50 3.81 8.34; N 3.72 -2.61 8.37; N 0.40 4.53 8.37; N -4.13 -1.92 8.37; Ta -6.62 1.91 6.94; Rh -5.38 3.10 -7.71; Ta 1.22 1.28 9.84; Ta 0.50 -1.70 9.84; Ta -1.72 0.42 9.84; Rh -0.03 1.54 -9.90; Rh -1.31 -0.80 -9.90; Rh 1.35 -0.74 -9.90; Ta -5.78 4.78 6.94; Rh 2.65 1.58 -9.90; Rh -2.69 1.51 -9.90; Rh 0.04 -3.09 -9.90; N -5.38 3.10 8.33; N -6.20 0.26 8.34; Ta 3.32 -0.88 9.84; Ta -0.90 3.31 9.84; Ta -2.42 -2.44 9.84; N -7.44 5.25 5.52; Rh 2.71 -3.05 -9.86; Rh 4.04 -0.72 -9.85; Rh 8.09 -4.65 -5.49; Ta -3.77 2.59 9.81; Ta -4.59 -0.24 9.84; Rh 6.72 -3.89 -7.65; Rh 1.34 -5.42 -9.91; Rh 5.39 1.55 -9.91; Rh 5.38 -3.10 -9.78; Ta -2.87 5.45 9.84; Ta 5.37 -3.10 9.82; Ta -8.69 4.06 6.95; Rh 3.98 -5.45 -9.85; Rh 6.75 -0.82 -9.86; Ta -6.63 1.97 9.81; Ta -5.73 4.75 9.81; N -7.43 5.24 8.34; Rh 0.14 3.11 12.07; Rh 2.62 -1.67 12.07; Rh -2.76 -1.44 12.07; Rh -3.90 0.90 12.00; Rh -2.63 3.23 12.02; Rh 4.13 -2.24 -11.98; Rh 6.66 -5.44 -9.86; Rh 8.11 -3.14 -9.85; Rh -1.30 5.44 12.02; Rh -5.39 -1.60 12.02; Rh -5.38 3.10 11.95; Ta -8.66 4.10 9.84; Rh -6.64 0.66 12.02; Rh -4.20 5.49 12.00; Rh 5.25 -4.61 -11.98; Rh 6.75 -2.46 -11.98; Rh 9.40 -5.44 -9.91; Rh -8.03 2.92 12.00; Rh -6.86 5.42 12.02; Rh -9.44 5.47 12.02"}, "run_times": ["relaxations with the learned potential PET-MAD, which propose the guest's sites, 3 runs (108 to 187 atoms): 63 to 437 s each on 16 vCPUs (AMD EPYC, Intel Xeon).", "r²SCAN relaxation, 3 runs (108 to 109 atoms): 135 to 249 s each on 8 vCPUs (AMD EPYC).", "r²SCAN single point, with a search for lower electronic states, in the DFT code, 5 runs (108 to 188 atoms): 35 to 130 s each on one H200.", "r²SCAN single point, with a search for lower electronic states, in the DFT code, 8 runs (108 to 188 atoms): 438 to 3,173 s each on 16 vCPUs (AMD EPYC, Intel Xeon).", "PBEsol stresses of the perfect crystal, for its lattice, in the DFT code (1 atoms): 6 s on 16 vCPUs (AMD EPYC).", "PBEsol single point, with a search for lower electronic states, in the DFT code, 6 runs (109 to 188 atoms): 21 to 62 s each on one H200.", "PBEsol single point, with a search for lower electronic states, in the DFT code (108 atoms): 25 s on one H100.", "RPBE stresses of the perfect crystal, for its lattice, in the DFT code (1 atoms): 5 s on 16 vCPUs (AMD EPYC).", "RPBE single point, with a search for lower electronic states, in the DFT code, 7 runs (108 to 188 atoms): 24 to 74 s each on one H200.", "r²SCAN relaxation, 8 runs (187 to 188 atoms): 17 to 88 s each on one H200.", "r²SCAN relaxation, 10 runs (187 to 188 atoms): 496 to 923 s each on 16 vCPUs (AMD EPYC)."]}